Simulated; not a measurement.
{"formula": "Mn3FeO8", "space_group": "P6_3mc", "property": "band gap", "method": {"name": "HSE06, without phonons or spin–orbit coupling", "program": "dft", "known_error": "In our tests on 44 magnetic insulators of 3d metals, HSE06 missed the measured gap, mostly an edge of absorption, by 0.7 eV on average, and was usually too wide."}, "notes": ["The remaining notes are on the crystal's structure and ground state.", "r²SCAN+U can choose the wrong magnetic order, or give one to a crystal that really has none."], "caution": "The crystal's structure or ground state is in some doubt; see the notes after the results.", "structure": {"cell": {"a": 5.677, "c": 8.851}, "sites": [["Mn", "6c", 0.1678, 0.8322, 0], ["Fe", "2b", "1/3", "2/3", 0.2792], ["O", "2a", 0, 0, 0.1044], ["O", "2b", "1/3", "2/3", 0.8909], ["O", "6c", 0.1659, 0.8341, 0.3898], ["O", "6c", 0.4801, 0.5199, 0.1245]], "relaxed_in": "r²SCAN+U (U = 1.7 eV on Mn and 2.5 eV on Fe)", "starting_structure": "a calculated one from the Alexandria database"}, "values": {"band_gap_eV": 1.62, "gap_type": "direct", "valence_top_at": "L", "conduction_bottom_at": "L", "least_direct_gap_eV": 1.62, "sizes_of_the_largest_moments_within_atomic_spheres_μB": {"Fe": 4.0, "Mn": 2.65, "O": 0.2}}, "ground_state": {"method": "r²SCAN+U", "program": "dft", "energy_above_hull_meV_per_atom": 95, "band_gap_eV": 0.63, "magnetic_order": "ferrimagnetic", "kind_of_order_is_decided_in_this_method": false}, "notes_on_the_results": {"notes": ["Both edges belong to the majority spin.", "The remaining notes are on the crystal's structure and ground state.", "The magnetic order is undecided, since the lowest states are too close to rank with confidence.", "In its magnetic order, a distortion shifts atoms by up to 0.08 Å, which is averaged out in the structure that is given."]}, "run_times": {"this_property": ["HSE06 single point with band energies (24 atoms, 36 k-points, bands at 3 k-points, spin-polarised): 96 s on 16 vCPUs (AMD EPYC)."]}}